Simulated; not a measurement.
{"formula": "Gd2Si2O7", "space_group": "P2_1/c", "property": "surface energy and band edges", "of": {"face": "(1 0 -1)", "termination": "O, with O at 0.28 Å, O at 0.45 Å and O at 0.96 Å beneath it as cut"}, "method": {"name": "r²SCAN on a slab, with HSE06 for the band edges that are marked so", "program": "dft", "known_error": "Magnets with a gap are untested, and on ten faces of other crystals ionisation energies were on average 0.8 eV too low in r²SCAN and 0.4 eV off in HSE06, and up to 1.7 and 1.1 too low."}, "notes": ["The slab was started in the crystal's magnetic order, and no other was tried at the face.", "The band edges are the crystal's own, and leave out the face's states in the gap.", "The moments are sizes, for each element's outermost atoms, however deep those lie. Each is within a sphere whose radius is about 0.4 of its atom's shortest bond, so a change in that bond at the face changes the value by that alone.", "The cut isn't flat, but goes round some atoms.", "The cut breaks 17.2 Gd–O (2.37 to 2.84 Å) bonds per nm², for the two new faces together.", "The slab's atoms weren't shaken in DFT, so any distortion that orders the orbitals at the face may have been missed. In our tests with a U on six faces whose ions have a choice of orbitals, shaking lowered two surface energies, by 12 and 23%.", "The slab is bare and stoichiometric. A learned potential (PET-OMat, with Tb for Gd) chose its cut and starting positions, from which r²SCAN relaxed it, with its middle held. A reconstruction may have been missed.", "The remaining notes are on the crystal's structure and ground state.", "The measured crystal that matches it was made under high pressure, and may be only metastable at normal pressure.", "A real form can lie above another if it is made at high pressure or temperature. DFT can also misrank two forms, as r²SCAN puts rutile above anatase, and hcp Co above bcc.", "The gap in r²SCAN is typically 20 to 30% too narrow, by our tests.", "r²SCAN can choose the wrong magnetic order, or give one to a crystal that really has none."], "caution": "The crystal's structure or ground state is in some doubt; see the notes after the results.", "values": {"surface_energy_J_per_m2": 0.74, "ionisation_energy_eV": 7.67, "electron_affinity_eV": 3.15, "ionisation_energy_hse06_eV": 8.49, "electron_affinity_hse06_eV": 2.05, "gap_at_face_eV": 4.05, "filled_surface_states_above_valence_top_eV": 0.47, "tensile_surface_stress_averaged_over_directions_N_per_m": 1.6, "outer_atoms_move_out_from_slab_middle_A": {"O": 0.04}, "moment_within_spheres_of_topmost_atoms_μB": {"Gd": 6.81}, "their_moment_within_spheres_in_the_crystal_μB": {"Gd": 6.86}}, "structure": {"cell": {"a": 6.561, "b": 6.658, "c": 12.551, "beta": 107.79}, "sites": [["Gd", "4e", 0.0284, 0.1084, 0.3624], ["Gd", "4e", 0.3483, 0.1783, 0.1545], ["Si", "4e", 0.2098, 0.5766, 0.3894], ["Si", "4e", 0.3967, 0.674, 0.085], ["O", "4e", 0.0033, 0.7217, 0.3328], ["O", "4e", 0.1619, 0.108, 0.9601], ["O", "4e", 0.2241, 0.0113, 0.5487], ["O", "4e", 0.2901, 0.6685, 0.6505], ["O", "4e", 0.2972, 0.5092, 0.2873], ["O", "4e", 0.3742, 0.0901, 0.341], ["O", "4e", 0.4074, 0.7167, 0.4683]], "relaxed_in": "r²SCAN", "starting_structure": "a measured one from the Crystallography Open Database", "slab": {"atoms": 132, "thickness_A": 19.2, "surface_cell": {"a": 6.66, "b": 12.26, "gamma": 90.0}}}, "ground_state": {"method": "r²SCAN", "program": "dft", "energy_above_hull_meV_per_atom": 12, "magnetic_order": "ferrimagnetic", "kind_of_order_is_decided_in_this_method": false}, "notes_on_the_results": {"notes": ["The remaining notes are on the crystal's structure and ground state.", "The crystal lies 12 meV per atom above another structure of this formula, a measured one (COD 8103805) in space group P-1.", "The magnetic order is undecided, since the lowest states are too close to rank with confidence. Its opposed Gd moments are equal, as in an antiferromagnet, and it counts as ferrimagnetic only because no symmetry relates their sites."]}, "run_times": {"this_property": ["The learned potential PET-OMat, first guess at the structure, which DFT may not use (44 atoms): 16 s on 4 vCPUs (AMD EPYC).", "The learned potential PET-OMat, screening and relaxations of candidate slabs, 4 runs: from 2.8 min (at most 96 atoms, 1 face) to 14 min (at most 200 atoms, 8 faces) on 16 vCPUs (AMD EPYC), summing to 32 min.", "r²SCAN relaxation in a fixed cell (88 atoms, 6 k-points, spin-polarised, cell with vacuum, 9 steps): 1.8 min on 16 vCPUs (AMD EPYC).", "r²SCAN relaxation in a fixed cell (44 atoms, 9 k-points, spin-polarised, cell with vacuum, 5 steps): 3.0 min on 4 vCPUs (Intel Xeon Platinum 8259CL).", "r²SCAN relaxation in a fixed cell (88 atoms, 6 k-points, spin-polarised, cell with vacuum, 8 steps): 8 s on one H100 GPU.", "r²SCAN single point, 3 runs (spin-polarised): from 26 s (44 atoms, 32 k-points) to 97 s (88 atoms, 8 k-points, cell with vacuum) on 16 vCPUs, summing to 2.5 min.", "r²SCAN single point (44 atoms, 32 k-points, spin-polarised): 2.8 min on 4 vCPUs (Intel Xeon Platinum 8259CL).", "r²SCAN single point, 2 runs (spin-polarised, cell with vacuum): 4 s (44 atoms, 16 k-points) and 6 s (88 atoms, 8 k-points) on one H100 GPU.", "r²SCAN relaxation in a fixed cell, 3 runs (spin-polarised, cell with vacuum): from 1.8 min (88 atoms, 9 k-points, 7 steps) to 3.2 min (132 atoms, 6 k-points, 7 steps) on 16 vCPUs (AMD EPYC), summing to 8.1 min.", "r²SCAN single point, 6 runs (spin-polarised, cell with vacuum): from 18 s (44 atoms, 4 k-points) to 3.1 min (132 atoms, 8 k-points) on 16 vCPUs (AMD EPYC), summing to 9.0 min.", "r²SCAN single point with band energies, 5 runs (spin-polarised): from 10 s (44 atoms, 18 k-points, bands at 1 k-point) to 5.1 min (132 atoms, 8 k-points, bands at 17 k-points, cell with vacuum) on 16 vCPUs (AMD EPYC), summing to 13 min.", "HSE06 single point with band energies (44 atoms, 12 k-points, bands at 1 k-point, spin-polarised): 67 s on 16 vCPUs (AMD EPYC).", "HSE06 single point, 3 runs (spin-polarised, cell with vacuum): from 68 s (44 atoms, 4 k-points) to 2.3 min (88 atoms, 2 k-points) on 16 vCPUs (AMD EPYC), summing to 5.1 min.", "Together these used 20 vCPU-hours and 18 s of an H100.", "These runs were for 3 cuts of its faces together."]}}